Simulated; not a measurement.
{"formula": "AgCuS", "space_group": "Cmcm", "property": "point defect", "of": {"defect": "Ag vacancy"}, "method": {"name": "r²SCAN supercell at one k-point, searched from several starting structures in PBEsol, corrected for its size, and set against HSE06's band edges", "program": "VASP 6.6.1, with our DFT code for the band edges and the permittivity, and pydefect 0.10.1 for the correction"}, "notes": ["Charges from +1 to −1 were calculated, in a supercell of 48 atoms whose images lie 10.4 Å apart. There, at one mean-value k-point, away from Γ, VASP relaxed five defect structures with PBEsol, and then, with r²SCAN, the best at each charge that the defect held. A relaxation stops, often at its first step in the second functional, once it is predicted to gain under 4 meV more in the first or 8 meV in the second, and that gain is counted. One that runs out of steps may have up to 50 meV left. The size correction (after Kumagai and Oba) uses a static permittivity of 11.0 to 13.0 by axis, from our DFT code's perturbation theory with r²SCAN. That functional gives this crystal a direct gap of only 0.43 eV, so the permittivity is a rough one, from a coarse k-mesh that avoids the points of high symmetry.", "Aligned by the mean electrostatic potential, HSE06's valence-band top lies 0.65 eV below r²SCAN's, and its conduction-band bottom 0.04 eV below r²SCAN's, whose gap is 0.42 eV with the supercell's settings. Unless it is said below, a deep level stays put while those edges move, so its depth changes by that edge's shift.", "The remaining notes are on the crystal's structure and ground state.", "r²SCAN puts Cu's and Ag's filled d levels too high, so such a compound's gap is typically 0.6 to 1.1 eV too narrow, and can close."], "caution": "Some of these results are doubtful; see the notes after them.", "values": {"host_band_gap_eV": 1.02, "stable_charges": [0, -1], "transition_levels": [{"charges": "0/-1", "above_valence_band_eV": 0.04, "below_conduction_band_eV": 0.98, "kind": "shallow acceptor"}], "formation_energy_with_fermi_level_at_valence_band_top_eV": {"0": 0.4, "-1": 0.45}, "formation_energy_with_fermi_level_in_mid_gap_eV": -0.06, "growth_for_these_energies": {"favours_the_defect": "most", "chemical_potentials_from_elements_at_0_K_eV": {"Ag": 0.0}, "in_equilibrium_with": ["the phases into which the crystal would decompose, in its place", "elemental Ag"]}}, "structure": {"cell": {"a": 3.93, "b": 6.767, "c": 8.273}, "sites": [["Ag", "4a", 0, 0, 0], ["Cu", "4c", 0, 0.4708, 0.25], ["S", "4c", 0, 0.8072, 0.25]], "relaxed_in": "r²SCAN", "starting_structure": "a measured one from the Crystallography Open Database"}, "ground_state": {"method": "r²SCAN", "program": "our DFT code", "energy_above_hull_meV_per_atom": 17, "magnetic_order": "none"}, "notes_on_the_results": {"notes": ["The level (0/−1) is shallow: no deeper state of its hole was found by a search that began in PBEsol, and a hydrogen-like model with a calculated band mass of 0.48 free-electron masses binds it by roughly 0.045 eV.", "At a charge of −1, its 2 nearest S (at first 2.45 Å away) move about 0.1 Å inwards, and its 4 nearest Cu (at first 2.86 Å away) move by under 0.05 Å on average.", "These energies put the crystal 17 meV per atom above its competing phases of other formulas, which is within the functional's error, so it is taken as level with them, which narrows the chemical potentials' range or fixes them.", "With the Fermi level less than 0.58 eV below the conduction-band bottom its energy is below zero, so it would form until it had pushed the Fermi level back.", "Another form of this crystal is 1 meV per atom lower, so this one may be unstable to a distortion that this supercell can't hold.", "The remaining notes are on the crystal's structure and ground state.", "The crystal's relaxation began in space group Cmc2_1 with 6 atoms in the primitive cell, and ended within 0.03 Å of the higher symmetry of space group Cmcm."], "on_the_method": {"known_error": "This sort of defect wasn't checked systematically, but donors' levels deeper than 0.1 eV were 0.4 eV from measured ones on average, and anion vacancies' 0.6 eV; formation energies were 0.5 eV off for Schottky and Frenkel pairs, nearly all in halides, and a like calculation of neutral oxygen vacancies was 0.8 eV off."}}, "run_times": {"this_property": ["Our DFT code, r²SCAN single point, 2 runs (6 atoms): 13 s (108 k-points) and 27 s (384 k-points) on 4 vCPUs (Intel Xeon).", "Our DFT code, HSE06 single point with band energies (6 atoms, 144 k-points, bands at 4 k-points): 51 s on 16 vCPUs (Intel Xeon).", "Our DFT code, r²SCAN single point with band energies (6 atoms, 180 k-points, bands at 4 k-points): 16 s on 4 vCPUs (Intel Xeon).", "Our DFT code, r²SCAN DFPT permittivity and Born charges with their ground state (6 atoms, 108 k-points): 10 min on 4 vCPUs (Intel Xeon).", "Our DFT code, r²SCAN DFPT Γ-point phonons with their ground state (6 atoms, 108 k-points): 4.6 min on 16 vCPUs (Intel Xeon).", "pydefect, finite-size charge corrections, 4 runs: 2 to 3 s each on 4 vCPUs (Intel Xeon), summing to 9 s.", "Its runs, timed or not, include those on the perfect crystal, and any on an element, but not those behind its hull of competing phases."]}}